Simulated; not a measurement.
{"formula": "La3Sb5O12", "space_group": "I-43m", "property": "refractive index and optical absorption", "method": {"name": "r²SCAN by independent particles, moved to HSE06's gap, without excitons, local fields, phonons or spin–orbit coupling", "program": "dft", "known_error": "In our tests on 54 crystals with direct gaps over 1.2 eV, it missed the refractive index measured below the gap by 3% on average, while Abbe numbers were about a quarter too high, and absorption near the edge was often only half the measured."}, "notes": ["If p, d or f levels of Sb form a band edge, spin–orbit coupling mixes them, which can brighten a weak or forbidden transition, though not one that parity forbids. r²SCAN misplaces the f levels of La, so the transitions from or to them are unreliable.", "The remaining notes are on the crystal's structure and ground state.", "The gap in r²SCAN is typically 20 to 30% too narrow, by our tests."], "structure": {"cell": {"a": 11.192}, "sites": [["La", "12d", 0.25, 0.5, 0], ["Sb", "8c", 0.2495, 0.2495, 0.2495], ["Sb", "12e", 0.2798, 0, 0], ["O", "24g", 0.0965, 0.0965, 0.3894], ["O", "24g", 0.1372, 0.1372, 0.6693]], "relaxed_in": "r²SCAN", "starting_structure": "a calculated one from the Materials Project"}, "values": {"refractive_index_at_long_wavelengths": 2.08, "electronic_permittivity": 4.34, "refractive_index_at_589_nm": 2.15, "abbe_number": 21, "onset_of_direct_absorption_at_1_per_μm_eV": 4.31, "onset_above_band_gap_eV": 0.0, "onset_of_direct_absorption_at_10_per_μm_eV": 4.34, "direct_absorption_at_589_nm_per_μm": 0, "efficiency_of_an_ideal_solar_cell_0.5_μm_thick_by_direct_absorption_percent": 0.0}, "ground_state": {"method": "r²SCAN", "program": "dft", "energy_above_hull_meV_per_atom": 0, "magnetic_order": "none"}, "notes_on_the_results": {"notes": ["Every transition is moved up by 0.65 eV, which makes the least direct gap 4.31 eV, as in HSE06. That is also its band gap.", "The transition across r²SCAN's least direct gap, at N, is weak: its Kane energy 2|p|²/m is 0.33 eV, as a mean over polarisations. The first transition at that point whose mean Kane energy is 1 eV or more lies 0.26 eV higher. But absorption is strong just above that gap, so the transition across the least direct gap doesn't describe the edge.", "Up to 11 eV, the mean ε₂, smoothed by 0.1 eV, has peaks of 3.8 at 4.6 eV, 4.8 at 5.3 eV and 5.5 at 7.7 eV.", "The onsets share the error of HSE06's gap. In our tests on crystals other than halides to which it gave 4 to 6 eV, HSE06 missed 14 measured band gaps by 0.4 eV on average, nearly always too narrow, and 28 edges of absorption by as much, either way."]}, "run_times": {"this_property": ["HSE06 single point with band energies (40 atoms, 2×2×2 k-mesh, bands at 3 k-points): 93 s on 16 vCPUs (Intel Xeon).", "r²SCAN single point with independent-particle optics (40 atoms, 3×3×3 k-mesh, 391 bands, k·p interpolation between the k-points): 3.0 min on 4 vCPUs (AMD EPYC).", "r²SCAN single point with independent-particle optics (40 atoms, 3×3×3 k-mesh, 1 k-point for the optics, 148 empty bands): 76 s on 4 vCPUs (AMD EPYC).", "Together these used 42 vCPU-minutes."]}}